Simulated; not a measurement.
{"film": "amorphous SiO₂ of ordinary density, built by bond switching", "gas": "H₂", "bond": "Si–O", "reaction": "Si–O + H₂ → Si–H + H–O", "method": "Plane-wave PAW DFT in VASP 6.6.1, at Γ, in fixed periodic cells with one molecule and no spin. The learned potential PET-MAD, with D3(BJ), proposed paths from each bond's roomiest sides, chose the bonds that DFT repeats, and chose the optimiser's steps. r²SCAN+rVV10 converged every minimum and saddle on its own forces at 400 eV, and relaxed down both sides of each saddle. Vibrations, and the energies that an outcome or a doubt quotes, are also at those settings. The other energies are single points at those structures, at 600 eV and with harder PAW datasets for most non-metals, in r²SCAN+rVV10, r²SCAN, rev-vdW-DF2 and PBE0-D3(BJ), of which the last three may prefer other structures. The top and the products were also tried as a triplet and with opposed spins, in r²SCAN+rVV10.", "cells": "The film is modelled by 5 periodic cells, with no surface, which were chosen from 12 for a low energy and a wide gap. Each was built from chosen groups, with no dangling bond, by Wooten, Winer and Weaire's bond switching on our own rough springs, at a chosen 2.2 g/cm³, so its chemistry is assumed, and a deposited film has more defects. The learned potential PET-MAD-S 1.6 then relaxed each, with or without a brief anneal, and kept whichever of 50 or more local disturbances lowered it, and r²SCAN+rVV10 relaxed it to zero stress. This record uses 3 of them, with their atoms relaxed again in VASP.", "atoms_in_a_cell": {"Si": 36, "O": 72}, "check_against_measurements": "These reactions missed our check against the literature, which is thin, and covers only H₂O and H₂ at Si–O, Ge–O, Si–Si and Si–N. With zero-point energies, r²SCAN+rVV10's lowest energies of reaction were 0.5 to 1.6 eV under four measured enthalpies, in silica, a sodium silicate and amorphous silicon, with one sign right. That mean error of 1.1 eV, or 530% of their size, misses both our first mark of 35% and the looser 0.3 eV that replaced it. Looking afterwards, we found each measured value between our lowest and typical ones, so these quickly made cells' most strained bonds are probably weaker than those that such measurements see. Only two of three measured orders were right, as H₂ came out harder to free from silicon than from its nitride. Two barriers met their mark of 25% on average, which says little: H₂'s release from silicon was 36% too high, and SiO₂'s typical barrier for H₂O matched a value that a model only extrapolates from the growth of cracks.", "known_errors": "In 14 such reactions of small molecules, all four functionals put the top too low against CCSD(T), by 0.16 to 0.23 eV on average (12 to 18%). So their agreement doesn't bound the error, and a rate may be 10³ to 10⁴ times too high at 25 °C, though tunnelling would raise the true one. Their energies of reaction were 0.03 to 0.05 eV off (4 to 8%). At 26 bonds in films, none of them a sulphide or selenide, our second DFT code agreed in r²SCAN+rVV10 to about 0.01 eV (1 to 2%). So did a 2×2×2 mesh, but for In₂O₃ and silicon's Si–Si, where it was 0.05 to 0.08 eV higher (3 to 13%). The search can miss the molecule's lowest pose near a bond, which leaves a barrier too low. The rest is by the learned potential. In a cell twice as wide, tops moved by 0.05 eV on average (3%) and products by 0.08 eV (13%), mostly down. The choice of random bonds leaves a typical value unsure by about 0.2 eV (11% of a top, and 27% of an energy of reaction), and a lowest value depends on these cells' few most strained bonds. In eight cases of silicon's compounds with no metal, a search with twice the effort moved no lowest or median top or energy of reaction by over 0.07 eV (7% of their mean size).", "definitions": "The molecule H–Y splits across one of the film's bonds M–X, to give M–Y and X–H. Here M is Si, X is O, and Y is the molecule's other H. Energies over the free gas include the strain of making room in a cell of fixed volume, which a surface would spare, and which can outweigh the bonds' own energies in a dense film or for a large molecule. The molecule reacts alone, inside the film. A second molecule, a surface, a charge or a radical can lower the barrier greatly. Other reactions, as where H goes to an atom that isn't bonded to M, weren't searched, and may be easier or end lower. These products too may lie lower once they have moved further apart. The top is the path's highest saddle, and the barrier counts from the lowest minimum found before it, which is usually the intact molecule near the bond or bound to M. Its way through the film to that minimum isn't included, and may be the slower step. The potential also proposed other forms of the molecule and of the products near the path's two ends, and the ways between those and the path weren't followed. The energy of reaction is that of the products' lowest form found. Where the film relaxed lower once the gas was taken away, energies count from that. Rates are for one bond, by harmonic transition-state theory, with no tunnelling or back reaction. Only the molecule, M, X and X's own H vibrate, none more softly than 60 cm⁻¹. A prefactor goes with the barrier as given, and so holds the zero-point term. The rate at 1 bar is the rate once there times the chance that a molecule is there, in equilibrium with an ideal gas, and free energies have each gas at 1 bar. The film needn't last at these temperatures.", "search": "The cells have 432 such bonds. The potential searched 24 at random, and 24 more whose tops or products were their cell's lowest in a quicker look at the rest. At the random ones it found a saddle at 24. Those counts aren't DFT's.", "summary_eV": {"the lowest top over the free gas": {"r²SCAN+rVV10": 1.85, "r²SCAN": 1.95, "rev-vdW-DF2": 1.83, "PBE0-D3(BJ)": 1.81, "note": "M and X stay bonded."}, "the barrier at the bond with the lowest top": {"r²SCAN+rVV10": 1.97, "r²SCAN": 1.98, "rev-vdW-DF2": 1.93, "PBE0-D3(BJ)": 1.94, "note": "M and X stay bonded."}, "the lowest energy of reaction": {"r²SCAN+rVV10": 0.23, "r²SCAN": 0.31, "rev-vdW-DF2": 0.32, "PBE0-D3(BJ)": 0.12}, "a typical top over the free gas": {"r²SCAN+rVV10": 2.68, "r²SCAN": 2.78, "rev-vdW-DF2": 2.62, "PBE0-D3(BJ)": 2.63, "note": "It's over 3 bonds."}, "a typical barrier": {"r²SCAN+rVV10": 2.7, "r²SCAN": 2.71, "rev-vdW-DF2": 2.61, "PBE0-D3(BJ)": 2.67, "note": "It's over 3 bonds."}, "a typical energy of reaction": {"r²SCAN+rVV10": 1.59, "r²SCAN": 1.69, "rev-vdW-DF2": 1.56, "PBE0-D3(BJ)": 1.47, "note": "It's over 3 bonds."}}, "methods_agree_on": {"the sign of the lowest energy of reaction": true, "the sign of a typical energy of reaction": true, "the order of the bonds' tops": true, "the order of their energies of reaction": true}, "bonds": [{"cell": 2, "atoms_M_and_X": [11, 76], "chosen_for": "being typical", "outcome": "The path has one saddle.", "over_the_free_gas_and_the_bare_film_eV": {"before the top": {"r²SCAN+rVV10": 0.08, "r²SCAN": 0.17, "rev-vdW-DF2": 0.13, "PBE0-D3(BJ)": 0.06}, "top": {"r²SCAN+rVV10": 2.51, "r²SCAN": 2.62, "rev-vdW-DF2": 2.46, "PBE0-D3(BJ)": 2.46}, "products": {"r²SCAN+rVV10": 1.57, "r²SCAN": 1.66, "rev-vdW-DF2": 1.59, "PBE0-D3(BJ)": 1.43}}, "barrier_eV": {"r²SCAN+rVV10": 2.43, "r²SCAN": 2.45, "rev-vdW-DF2": 2.33, "PBE0-D3(BJ)": 2.4}, "r²SCAN+rVV10": {"zero-point_energies_to_add_eV": {"before the top": 0.11, "top": 0.13, "products": 0.25}, "top's_imaginary_wavenumber_with_the_rest_of_the_film_held_per_cm": 879, "bare_film": {"M's_neighbours_Å": "O 1.61, O 1.61, O 1.62, O 1.63", "X's_neighbours_Å": "Si 1.61, Si 1.62", "angles_at_X_from_M_degrees": [146], "distances_Å": {"M–X": 1.61}, "Bader_charges": {"M": 3.27, "X": -1.63}, "gap_at_Γ_eV": {"r²SCAN+rVV10": 6.28, "PBE0-D3(BJ)": 8.31}}, "before the top": {"distances_Å": {"M–X": 1.6, "M–Y": 3.4, "Y–H": 0.74, "X–H": 2.31}, "Bader_charges": {"M": 3.27, "X": -1.64, "Y": 0.01, "H": 0.0}, "Y's_neighbours_Å": "H 0.74", "gap_at_Γ_eV": {"r²SCAN+rVV10": 6.33, "PBE0-D3(BJ)": 8.36}}, "top": {"distances_Å": {"M–X": 1.81, "M–Y": 1.66, "Y–H": 1.18, "X–H": 1.1}, "Bader_charges": {"M": 3.21, "X": -1.54, "Y": -0.61, "H": 0.57}, "gap_at_Γ_eV": {"r²SCAN+rVV10": 5.38, "PBE0-D3(BJ)": 7.2}}, "products": {"distances_Å": {"M–X": 2.34, "M–Y": 1.46, "Y–H": 3.14, "X–H": 0.97}, "Bader_charges": {"M": 3.12, "X": -1.44, "Y": -0.65, "H": 0.64}, "Y's_neighbours_Å": "Si 1.46", "gap_at_Γ_eV": {"r²SCAN+rVV10": 5.99, "PBE0-D3(BJ)": 7.96}}, "atoms_about_M_at_the_top_Å": "Si(M) 0.00 0.00 0.00; O -0.28 -0.11 -1.61; O -1.33 0.43 0.88; O -0.01 -1.60 0.44; H(Y) 0.37 1.61 -0.05; O(X) 1.79 0.14 0.23; H(H) 1.46 1.18 0.09; Si -2.84 0.71 0.38; Si -0.79 0.93 -2.73; Si -1.12 -2.75 0.32; O -1.33 2.30 -2.05; Si 3.20 -0.34 0.96; O 2.81 -0.70 2.48; O -0.17 3.04 2.34; O 3.76 -1.62 0.16; O -0.97 3.99 -0.02; O 4.16 0.95 0.85", "rates": {"25 °C": {"log10_prefactor_per_s": 12.0, "log10_rate_once_there_per_s": -29.1, "log10_rate_at_1_bar_per_s": -37.0, "its_range_over_the_methods": [-38.9, -36.2], "free_energy_of_reaction_eV": 2.12}, "400 °C": {"log10_prefactor_per_s": 11.8, "log10_rate_once_there_per_s": -6.4, "log10_rate_at_1_bar_per_s": -12.8, "its_range_over_the_methods": [-13.6, -12.4], "free_energy_of_reaction_eV": 2.59}, "900 °C": {"log10_prefactor_per_s": 11.7, "log10_rate_once_there_per_s": 1.2, "log10_rate_at_1_bar_per_s": -4.5, "its_range_over_the_methods": [-5.0, -4.3], "free_energy_of_reaction_eV": 3.21}}}}, {"cell": 2, "atoms_M_and_X": [20, 54], "chosen_for": "low products", "outcome": "The path has one saddle. The barrier counts from another minimum of the molecule's, which lies 0.10 eV under the path's start.", "over_the_free_gas_and_the_bare_film_eV": {"before the top": {"r²SCAN+rVV10": -0.12, "r²SCAN": -0.04, "rev-vdW-DF2": -0.13, "PBE0-D3(BJ)": -0.15}, "top": {"r²SCAN+rVV10": 2.08, "r²SCAN": 2.17, "rev-vdW-DF2": 2.07, "PBE0-D3(BJ)": 2.03}, "products": {"r²SCAN+rVV10": 0.23, "r²SCAN": 0.31, "rev-vdW-DF2": 0.32, "PBE0-D3(BJ)": 0.12}}, "barrier_eV": {"r²SCAN+rVV10": 2.2, "r²SCAN": 2.21, "rev-vdW-DF2": 2.2, "PBE0-D3(BJ)": 2.17}, "r²SCAN+rVV10": {"zero-point_energies_to_add_eV": {"before the top": 0.03, "top": 0.12, "products": 0.24}, "top's_imaginary_wavenumber_with_the_rest_of_the_film_held_per_cm": 1078, "bare_film": {"M's_neighbours_Å": "O 1.60, O 1.61, O 1.62, O 1.64", "X's_neighbours_Å": "Si 1.63, Si 1.64", "angles_at_X_from_M_degrees": [143], "distances_Å": {"M–X": 1.64}, "Bader_charges": {"M": 3.26, "X": -1.63}, "gap_at_Γ_eV": {"r²SCAN+rVV10": 6.28, "PBE0-D3(BJ)": 8.31}}, "before the top": {"distances_Å": {"M–X": 1.64, "M–Y": 4.1, "Y–H": 0.75, "X–H": 5.42}, "Bader_charges": {"M": 3.26, "X": -1.63, "Y": 0.0, "H": 0.01}, "Y's_neighbours_Å": "H 0.75", "gap_at_Γ_eV": {"r²SCAN+rVV10": 6.32, "PBE0-D3(BJ)": 8.36}}, "top": {"distances_Å": {"M–X": 1.93, "M–Y": 1.65, "Y–H": 1.06, "X–H": 1.17}, "Bader_charges": {"M": 3.19, "X": -1.52, "Y": -0.55, "H": 0.51}, "gap_at_Γ_eV": {"r²SCAN+rVV10": 5.85, "PBE0-D3(BJ)": 7.68}}, "products": {"distances_Å": {"M–X": 3.34, "M–Y": 1.47, "Y–H": 1.92, "X–H": 0.96}, "Bader_charges": {"M": 3.12, "X": -1.47, "Y": -0.66, "H": 0.66}, "Y's_neighbours_Å": "Si 1.47", "gap_at_Γ_eV": {"r²SCAN+rVV10": 6.3, "PBE0-D3(BJ)": 8.34}}, "atoms_about_M_at_the_top_Å": "Si(M) 0.00 0.00 0.00; O 0.19 -1.05 -1.23; O -0.14 -1.07 1.23; O 1.46 0.74 0.07; H(Y) -0.73 1.15 0.93; H(H) -1.43 1.18 0.12; O(X) -1.58 0.65 -0.91; Si -1.54 -1.79 1.51; Si 1.62 2.29 0.52; O 0.35 2.98 -0.21; O -2.56 -0.61 1.91; Si -2.85 0.34 -1.93; O 1.64 2.45 2.13; O -2.92 -1.19 -2.38; O -4.19 0.71 -1.14; O -2.74 1.18 -3.29", "rates": {"25 °C": {"log10_prefactor_per_s": 8.9, "log10_rate_once_there_per_s": -28.2, "log10_rate_at_1_bar_per_s": -29.6, "its_range_over_the_methods": [-31.1, -28.7], "free_energy_of_reaction_eV": 0.77}, "400 °C": {"log10_prefactor_per_s": 8.9, "log10_rate_once_there_per_s": -7.5, "log10_rate_at_1_bar_per_s": -9.5, "its_range_over_the_methods": [-10.2, -9.1], "free_energy_of_reaction_eV": 1.22}, "900 °C": {"log10_prefactor_per_s": 8.8, "log10_rate_once_there_per_s": -0.7, "log10_rate_at_1_bar_per_s": -2.6, "its_range_over_the_methods": [-3.0, -2.4], "free_energy_of_reaction_eV": 1.83}}}}, {"cell": 2, "atoms_M_and_X": [27, 59], "chosen_for": "a low top", "outcome": "The path has one saddle. M and X stay bonded in the products.", "over_the_free_gas_and_the_bare_film_eV": {"before the top": {"r²SCAN+rVV10": -0.12, "r²SCAN": -0.02, "rev-vdW-DF2": -0.09, "PBE0-D3(BJ)": -0.13}, "top": {"r²SCAN+rVV10": 1.85, "r²SCAN": 1.95, "rev-vdW-DF2": 1.83, "PBE0-D3(BJ)": 1.81}, "products": {"r²SCAN+rVV10": 1.01, "r²SCAN": 1.12, "rev-vdW-DF2": 0.93, "PBE0-D3(BJ)": 0.93}}, "barrier_eV": {"r²SCAN+rVV10": 1.97, "r²SCAN": 1.98, "rev-vdW-DF2": 1.93, "PBE0-D3(BJ)": 1.94}, "r²SCAN+rVV10": {"zero-point_energies_to_add_eV": {"before the top": 0.07, "top": 0.11, "products": 0.27}, "top's_imaginary_wavenumber_with_the_rest_of_the_film_held_per_cm": 1298, "bare_film": {"M's_neighbours_Å": "O 1.61, O 1.62, O 1.62, O 1.64", "X's_neighbours_Å": "Si 1.62, Si 1.64", "angles_at_X_from_M_degrees": [122], "distances_Å": {"M–X": 1.62}, "Bader_charges": {"M": 3.26, "X": -1.61}, "gap_at_Γ_eV": {"r²SCAN+rVV10": 6.28, "PBE0-D3(BJ)": 8.31}}, "before the top": {"distances_Å": {"M–X": 1.62, "M–Y": 3.62, "Y–H": 0.75, "X–H": 2.74}, "Bader_charges": {"M": 3.26, "X": -1.61, "Y": 0.0, "H": 0.01}, "Y's_neighbours_Å": "H 0.75", "gap_at_Γ_eV": {"r²SCAN+rVV10": 6.33, "PBE0-D3(BJ)": 8.36}}, "top": {"distances_Å": {"M–X": 1.78, "M–Y": 1.68, "Y–H": 1.14, "X–H": 1.15}, "Bader_charges": {"M": 3.21, "X": -1.54, "Y": -0.57, "H": 0.55}, "gap_at_Γ_eV": {"r²SCAN+rVV10": 5.99, "PBE0-D3(BJ)": 7.8}}, "products": {"distances_Å": {"M–X": 1.92, "M–Y": 1.49, "Y–H": 2.2, "X–H": 0.99}, "Bader_charges": {"M": 3.15, "X": -1.53, "Y": -0.67, "H": 0.7}, "Y's_neighbours_Å": "Si 1.49", "gap_at_Γ_eV": {"r²SCAN+rVV10": 5.63, "PBE0-D3(BJ)": 7.48}}, "atoms_about_M_at_the_top_Å": "Si(M) 0.00 0.00 0.00; O -0.17 0.06 1.63; O 0.18 1.47 -0.74; O -1.60 -0.32 -0.37; H(Y) 1.66 -0.19 0.05; O(X) 0.37 -1.48 -0.91; H(H) 1.40 -1.07 -0.62; Si -2.84 0.68 -0.29; Si -0.83 2.73 -0.91; Si -0.58 -2.26 -2.03; O 2.12 0.78 2.53; O -1.37 -1.17 -2.94; O -1.53 -3.32 -1.27; O 3.05 -2.10 -2.11; O 0.45 -3.02 -3.03", "rates": {"25 °C": {"log10_prefactor_per_s": 11.3, "log10_rate_once_there_per_s": -22.0, "log10_rate_at_1_bar_per_s": -25.6, "its_range_over_the_methods": [-27.3, -24.9], "free_energy_of_reaction_eV": 1.58}, "400 °C": {"log10_prefactor_per_s": 11.2, "log10_rate_once_there_per_s": -3.6, "log10_rate_at_1_bar_per_s": -7.7, "its_range_over_the_methods": [-8.4, -7.4], "free_energy_of_reaction_eV": 2.08}, "900 °C": {"log10_prefactor_per_s": 11.0, "log10_rate_once_there_per_s": 2.5, "log10_rate_at_1_bar_per_s": -1.6, "its_range_over_the_methods": [-2.0, -1.4], "free_energy_of_reaction_eV": 2.74}}}}, {"cell": 2, "atoms_M_and_X": [27, 89], "chosen_for": "a low top", "outcome": "The path has one saddle. The barrier counts from another minimum of the molecule's, which lies 0.08 eV under the path's start.", "over_the_free_gas_and_the_bare_film_eV": {"before the top": {"r²SCAN+rVV10": -0.12, "r²SCAN": -0.02, "rev-vdW-DF2": -0.09, "PBE0-D3(BJ)": -0.13}, "top": {"r²SCAN+rVV10": 1.98, "r²SCAN": 2.08, "rev-vdW-DF2": 1.96, "PBE0-D3(BJ)": 1.94}, "products": {"r²SCAN+rVV10": 1.16, "r²SCAN": 1.26, "rev-vdW-DF2": 1.15, "PBE0-D3(BJ)": 1.04}}, "barrier_eV": {"r²SCAN+rVV10": 2.11, "r²SCAN": 2.11, "rev-vdW-DF2": 2.05, "PBE0-D3(BJ)": 2.07}, "r²SCAN+rVV10": {"zero-point_energies_to_add_eV": {"before the top": 0.07, "top": 0.12, "products": 0.23}, "top's_imaginary_wavenumber_with_the_rest_of_the_film_held_per_cm": 1100, "bare_film": {"M's_neighbours_Å": "O 1.61, O 1.62, O 1.62, O 1.64", "X's_neighbours_Å": "Si 1.64, Si 1.64", "angles_at_X_from_M_degrees": [129], "distances_Å": {"M–X": 1.64}, "Bader_charges": {"M": 3.26, "X": -1.63}, "gap_at_Γ_eV": {"r²SCAN+rVV10": 6.28, "PBE0-D3(BJ)": 8.31}}, "before the top": {"distances_Å": {"M–X": 1.64, "M–Y": 3.64, "Y–H": 0.75, "X–H": 3.97}, "Bader_charges": {"M": 3.26, "X": -1.63, "Y": 0.0, "H": 0.0}, "Y's_neighbours_Å": "H 0.75", "gap_at_Γ_eV": {"r²SCAN+rVV10": 6.33, "PBE0-D3(BJ)": 8.36}}, "top": {"distances_Å": {"M–X": 1.84, "M–Y": 1.65, "Y–H": 1.15, "X–H": 1.13}, "Bader_charges": {"M": 3.2, "X": -1.54, "Y": -0.58, "H": 0.55}, "gap_at_Γ_eV": {"r²SCAN+rVV10": 5.89, "PBE0-D3(BJ)": 7.72}}, "products": {"distances_Å": {"M–X": 3.05, "M–Y": 1.46, "Y–H": 2.98, "X–H": 0.97}, "Bader_charges": {"M": 3.1, "X": -1.47, "Y": -0.64, "H": 0.66}, "Y's_neighbours_Å": "Si 1.46", "gap_at_Γ_eV": {"r²SCAN+rVV10": 6.16, "PBE0-D3(BJ)": 8.12}}, "atoms_about_M_at_the_top_Å": "Si(M) 0.00 0.00 0.00; O 0.40 -1.35 -0.85; O -0.14 0.12 1.63; H(Y) 1.59 0.43 0.02; O -1.62 -0.15 -0.35; O(X) 0.12 1.64 -0.83; H(H) 1.16 1.37 -0.50; Si -0.54 -2.08 -1.95; Si -2.86 0.84 -0.24; Si -0.90 2.96 -0.91; O -2.36 2.36 -0.61; O 2.12 0.91 2.57; O -0.37 4.07 0.12; O -0.90 3.63 -2.36", "rates": {"25 °C": {"log10_prefactor_per_s": 11.2, "log10_rate_once_there_per_s": -24.4, "log10_rate_at_1_bar_per_s": -28.0, "its_range_over_the_methods": [-29.7, -27.2], "free_energy_of_reaction_eV": 1.68}, "400 °C": {"log10_prefactor_per_s": 11.1, "log10_rate_once_there_per_s": -4.7, "log10_rate_at_1_bar_per_s": -8.8, "its_range_over_the_methods": [-9.5, -8.4], "free_energy_of_reaction_eV": 2.13}, "900 °C": {"log10_prefactor_per_s": 10.9, "log10_rate_once_there_per_s": 1.9, "log10_rate_at_1_bar_per_s": -2.2, "its_range_over_the_methods": [-2.7, -2.0], "free_energy_of_reaction_eV": 2.72}}}}, {"cell": 2, "atoms_M_and_X": [28, 67], "chosen_for": "being typical", "outcome": "The path has one saddle.", "over_the_free_gas_and_the_bare_film_eV": {"before the top": {"r²SCAN+rVV10": -0.11, "r²SCAN": -0.04, "rev-vdW-DF2": -0.13, "PBE0-D3(BJ)": -0.14}, "top": {"r²SCAN+rVV10": 2.88, "r²SCAN": 2.97, "rev-vdW-DF2": 2.83, "PBE0-D3(BJ)": 2.81}, "products": {"r²SCAN+rVV10": 1.5, "r²SCAN": 1.61, "rev-vdW-DF2": 1.48, "PBE0-D3(BJ)": 1.39}}, "barrier_eV": {"r²SCAN+rVV10": 2.99, "r²SCAN": 3.01, "rev-vdW-DF2": 2.96, "PBE0-D3(BJ)": 2.95}, "r²SCAN+rVV10": {"zero-point_energies_to_add_eV": {"before the top": 0.02, "top": 0.16, "products": 0.25}, "top's_imaginary_wavenumber_with_the_rest_of_the_film_held_per_cm": 876, "bare_film": {"M's_neighbours_Å": "O 1.60, O 1.62, O 1.62, O 1.62", "X's_neighbours_Å": "Si 1.60, Si 1.61", "angles_at_X_from_M_degrees": [147], "distances_Å": {"M–X": 1.6}, "Bader_charges": {"M": 3.27, "X": -1.63}, "gap_at_Γ_eV": {"r²SCAN+rVV10": 6.28, "PBE0-D3(BJ)": 8.31}}, "before the top": {"distances_Å": {"M–X": 1.6, "M–Y": 6.58, "Y–H": 0.75, "X–H": 5.02}, "Bader_charges": {"M": 3.27, "X": -1.63, "Y": 0.0, "H": 0.0}, "Y's_neighbours_Å": "H 0.75", "gap_at_Γ_eV": {"r²SCAN+rVV10": 6.32, "PBE0-D3(BJ)": 8.36}}, "top": {"distances_Å": {"M–X": 1.81, "M–Y": 1.6, "Y–H": 1.18, "X–H": 1.11}, "Bader_charges": {"M": 3.22, "X": -1.53, "Y": -0.61, "H": 0.56}, "gap_at_Γ_eV": {"r²SCAN+rVV10": 5.24, "PBE0-D3(BJ)": 7.06}}, "products": {"distances_Å": {"M–X": 2.86, "M–Y": 1.44, "Y–H": 2.83, "X–H": 0.97}, "Bader_charges": {"M": 3.12, "X": -1.49, "Y": -0.65, "H": 0.67}, "Y's_neighbours_Å": "Si 1.44", "gap_at_Γ_eV": {"r²SCAN+rVV10": 6.0, "PBE0-D3(BJ)": 7.96}}, "atoms_about_M_at_the_top_Å": "Si(M) 0.00 0.00 0.00; H(Y) -0.22 -0.66 -1.44; O 1.55 -0.41 -0.18; O -0.70 1.37 -0.61; O -0.14 0.57 1.57; O(X) -0.74 -1.62 0.33; H(H) -0.59 -1.55 -0.77; Si -0.43 2.08 2.06; Si -2.07 -2.42 0.92; O 0.09 1.58 -3.08; O -1.99 -1.69 -2.50; O -2.35 -1.69 2.33; O -3.21 -2.21 -0.21; Si 0.98 0.46 -3.82; O 0.11 -0.90 -3.96; O 0.13 -3.16 -2.63; Si -0.78 -2.14 -3.48; O -1.76 -3.99 1.03", "rates": {"25 °C": {"log10_prefactor_per_s": 8.0, "log10_rate_once_there_per_s": -42.5, "log10_rate_at_1_bar_per_s": -43.7, "its_range_over_the_methods": [-45.3, -42.6], "free_energy_of_reaction_eV": 2.05}, "400 °C": {"log10_prefactor_per_s": 8.3, "log10_rate_once_there_per_s": -14.1, "log10_rate_at_1_bar_per_s": -15.8, "its_range_over_the_methods": [-16.5, -15.3], "free_energy_of_reaction_eV": 2.52}, "900 °C": {"log10_prefactor_per_s": 8.2, "log10_rate_once_there_per_s": -4.6, "log10_rate_at_1_bar_per_s": -6.3, "its_range_over_the_methods": [-6.7, -6.0], "free_energy_of_reaction_eV": 3.15}}}}, {"cell": 3, "atoms_M_and_X": [14, 47], "chosen_for": "being typical", "outcome": "The path has one saddle.", "over_the_free_gas_and_the_bare_film_eV": {"before the top": {"r²SCAN+rVV10": -0.02, "r²SCAN": 0.08, "rev-vdW-DF2": 0.03, "PBE0-D3(BJ)": -0.03}, "top": {"r²SCAN+rVV10": 2.66, "r²SCAN": 2.76, "rev-vdW-DF2": 2.59, "PBE0-D3(BJ)": 2.63}, "products": {"r²SCAN+rVV10": 1.71, "r²SCAN": 1.79, "rev-vdW-DF2": 1.63, "PBE0-D3(BJ)": 1.6}}, "barrier_eV": {"r²SCAN+rVV10": 2.68, "r²SCAN": 2.68, "rev-vdW-DF2": 2.56, "PBE0-D3(BJ)": 2.67}, "r²SCAN+rVV10": {"zero-point_energies_to_add_eV": {"before the top": 0.07, "top": 0.14, "products": 0.25}, "top's_imaginary_wavenumber_with_the_rest_of_the_film_held_per_cm": 853, "bare_film": {"M's_neighbours_Å": "O 1.60, O 1.60, O 1.62, O 1.64", "X's_neighbours_Å": "Si 1.62, Si 1.63", "angles_at_X_from_M_degrees": [127], "distances_Å": {"M–X": 1.62}, "Bader_charges": {"M": 3.26, "X": -1.64}, "gap_at_Γ_eV": {"r²SCAN+rVV10": 6.28, "PBE0-D3(BJ)": 8.31}}, "before the top": {"distances_Å": {"M–X": 1.62, "M–Y": 4.38, "Y–H": 0.74, "X–H": 4.85}, "Bader_charges": {"M": 3.26, "X": -1.64, "Y": 0.0, "H": 0.0}, "Y's_neighbours_Å": "H 0.74", "gap_at_Γ_eV": {"r²SCAN+rVV10": 6.34, "PBE0-D3(BJ)": 8.37}}, "top": {"distances_Å": {"M–X": 1.85, "M–Y": 1.67, "Y–H": 1.2, "X–H": 1.1}, "Bader_charges": {"M": 3.2, "X": -1.52, "Y": -0.61, "H": 0.56}, "gap_at_Γ_eV": {"r²SCAN+rVV10": 5.29, "PBE0-D3(BJ)": 7.08}}, "products": {"distances_Å": {"M–X": 3.28, "M–Y": 1.46, "Y–H": 2.27, "X–H": 0.97}, "Bader_charges": {"M": 3.13, "X": -1.45, "Y": -0.68, "H": 0.65}, "Y's_neighbours_Å": "Si 1.46", "gap_at_Γ_eV": {"r²SCAN+rVV10": 5.99, "PBE0-D3(BJ)": 7.96}}, "atoms_about_M_at_the_top_Å": "Si(M) 0.00 0.00 0.00; O 1.42 0.78 0.30; O 0.50 -1.51 0.45; O -1.39 0.14 0.90; H(Y) -0.43 1.34 -0.90; O(X) -0.41 -0.61 -1.70; H(H) -0.50 0.49 -1.74; Si -2.87 0.10 0.23; Si 1.66 2.37 0.07; Si -1.84 -1.43 -2.05; O -2.86 -1.15 -0.82; O 0.56 3.13 0.95; O -3.08 1.45 -0.62; O 1.62 2.82 -1.48; O -1.49 -2.99 -2.15; O -2.38 -0.75 -3.40; O -2.55 1.94 -3.16", "rates": {"25 °C": {"log10_prefactor_per_s": 10.5, "log10_rate_once_there_per_s": -34.8, "log10_rate_at_1_bar_per_s": -39.8, "its_range_over_the_methods": [-41.5, -38.6], "free_energy_of_reaction_eV": 2.25}, "400 °C": {"log10_prefactor_per_s": 10.5, "log10_rate_once_there_per_s": -9.5, "log10_rate_at_1_bar_per_s": -14.1, "its_range_over_the_methods": [-14.8, -13.5], "free_energy_of_reaction_eV": 2.7}, "900 °C": {"log10_prefactor_per_s": 10.4, "log10_rate_once_there_per_s": -1.1, "log10_rate_at_1_bar_per_s": -5.3, "its_range_over_the_methods": [-5.7, -5.0], "free_energy_of_reaction_eV": 3.31}}}}], "run_times": ["r²SCAN+rVV10 relaxation of the film alone, in VASP, 3 runs (108 atoms): 286 to 429 s each on 16 vCPUs (AMD EPYC, Intel Xeon).", "a search for the reaction's paths with the learned potential PET-MAD and D3(BJ), 3 runs (110 atoms): 3,418 to 4,004 s each on 8 vCPUs (AMD EPYC).", "r²SCAN+rVV10 search for the saddle and its two sides, in VASP, with the learned potential PET-MAD choosing the steps, 6 runs (110 atoms): 1,717 to 3,282 s each on 16 vCPUs (AMD EPYC, Intel Xeon).", "r²SCAN+rVV10 relaxation of the products, in VASP, with the learned potential PET-MAD choosing the steps, 6 runs (110 atoms): 160 to 379 s each on 16 vCPUs (AMD EPYC, Intel Xeon).", "single points in r²SCAN+rVV10, then rev-vdW-DF2, then r²SCAN, then PBE0-D3(BJ), in VASP, 21 runs (2 to 110 atoms): 162 to 1,597 s each on 16 vCPUs (AMD EPYC, Intel Xeon).", "r²SCAN+rVV10 vibrations of the reacting atoms, by finite differences, in VASP, 24 runs (108 to 110 atoms): 588 to 2,028 s each on 16 vCPUs (AMD EPYC, Intel Xeon).", "r²SCAN+rVV10 single points with no spin, opposed spins and as a triplet, in VASP, 12 runs (110 atoms): 467 to 1,788 s each on 16 vCPUs (AMD EPYC, Intel Xeon).", "r²SCAN+rVV10 relaxation of the film once the gas is taken out, in VASP, with the learned potential PET-MAD choosing the steps, 6 runs (108 atoms): 159 to 368 s each on 16 vCPUs (AMD EPYC, Intel Xeon).", "r²SCAN+rVV10 relaxation and vibrations of the free gas, in VASP (2 atoms): 198 s on 16 vCPUs (AMD EPYC)."]}